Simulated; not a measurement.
{"formula": "Sr3InO", "space_group": "P6_3/mmc", "property": "electric field gradients and quadrupole couplings", "method": {"name": "r²SCAN+rVV10", "program": "dft", "known_error": "In our tests on 74 crystals, none a known magnet or with a U, 83 quadrupole couplings lay typically 10% from the measured ones, but small ones can be far off, and in four salts with nearly degenerate d orbitals Fe's Mössbauer splittings were mostly 1.6 to 3 times too large."}, "notes": ["Spin–orbit coupling is left out, which can move the gradients at and beside In. In our tests it moved some heavy elements' by next to nothing, and Bi's in Bi₂Se₃ by over half.", "The gradients are those of the magnetic state, whose order, uneven filling of the orbitals or slight distortion can give a site a gradient or an asymmetry that the structure's symmetry forbids.", "The remaining notes are on the crystal's structure and ground state.", "r²SCAN+rVV10 can give a metal moments that are too large, or that the real one lacks, and can choose the wrong order."], "caution": "Some of these results are doubtful; see the notes after them.", "structure": {"cell": {"a": 7.335, "c": 6.153}, "sites": [["Sr", "6h", 0.8407, 0.6814, 0.25], ["In", "2c", "1/3", "2/3", 0.25], ["O", "2a", 0, 0, 0]], "relaxed_in": "r²SCAN+rVV10", "starting_structure": "a calculated one from the Alexandria database"}, "values": {"sites": null}, "ground_state": {"method": "r²SCAN+rVV10", "program": "dft", "energy_above_hull_meV_per_atom": 21, "magnetic_order": "ferromagnetic"}, "notes_on_the_results": {"notes": ["The gradients are for atoms at rest. Vzz is the tensor's principal value of largest size, in 10²¹ V/m², and η its asymmetry. C_Q is the size of eQVzz/h, for ¹¹⁵In, which has spin 9/2 and Q = +772 mb (Stone, IAEA, INDC(NDS)-0833, 2021). None is given as a value, since a gradient at In didn't settle.", "The gradient at In didn't settle, since its Vzz of about −0.08 changes by 0.18 on a coarser mesh of k-points.", "Vzz at other sites: Sr +3.79, O −1.58.", "At another element's site that isn't called unsure, a coarser mesh of k-points may change the gradient by up to a quarter, or by 0.04 × 10²¹ V/m² where it is small.", "The remaining notes are on the crystal's structure and ground state.", "The crystal's relaxation began in space group C2/m with 10 atoms in the primitive cell, and ended within 0.03 Å of the higher symmetry of space group P6_3/mmc.", "The crystal lies 21 meV per atom above another structure of this formula, one from OQMD in space group Pm-3m."]}, "run_times": {"this_property": ["r²SCAN+rVV10 single point with electric field gradients, 2 runs (10 atoms, spin-polarised): 1.8 min (720 k-points) and 2.4 min (1,440 k-points) on 16 vCPUs (AMD EPYC)."]}}